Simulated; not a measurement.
{"formula": "NaLaCo4P4", "space_group": "P4/mmm", "property": "optical response and colour of a metal", "method": {"name": "r²SCAN", "program": "dft", "known_error": "In our tests on 21 metals, its reflectance near 633 nm missed the measured one by 4 percentage points in the median, but by 19 to 28 in copper, TiN and AuAl₂, and in an earlier test by 38 in VN."}, "notes": ["The spectrum is that of independent particles, without local fields or spin–orbit coupling. The free electrons' damping isn't calculated, but taken as 0.1 eV. The transitions between bands are smeared by 0.1 eV, and their lifetimes, which would smooth peaks and dips, are left out.", "A reflectance is a flat surface's at normal incidence, and the colour is that of its mirror reflection in daylight. They and ε are means over polarisations. The film is free-standing and has that mean ε, and the sunlight is AM1.5G. The sphere is far smaller than the wavelength, and a value for a range is a mean over photon energy.", "These are the figures of the magnetic order that is given, and can change much with that order. The plasma energy and colour can be far off if the moments are false. r²SCAN misplaces the f levels of La, so the transitions from or to them are unreliable.", "The lowest plasmon is taken as the first energy at which ε₁ rises through zero with an ε₂ under 2, or under 5 if that zero is sharp. The strongest peak of energy loss can lie far higher. Over 8 eV ε₁ often grazes zero, so the plasmon can be many eV wide, and another zero could have counted. Its energy hasn't been tested against measurement.", "The remaining notes are on the crystal's structure and ground state.", "r²SCAN puts the magnetic metals Cr, Fe and Co too low in energy beside many of their compounds, so one that has been made can seem unstable, most of all where that element is among its competing phases.", "r²SCAN can give a metal moments that are too large, or that the real one lacks, and can choose the wrong order."], "caution": "The crystal's structure or ground state is in some doubt; see the notes after the results.", "structure": {"cell": {"a": 3.775, "c": 10.278}, "sites": [["Na", "1a", 0, 0, 0], ["La", "1d", 0.5, 0.5, 0.5], ["Co", "4i", 0, 0.5, 0.228], ["P", "2g", 0, 0, 0.3368], ["P", "2h", 0.5, 0.5, 0.1178]], "relaxed_in": "r²SCAN", "starting_structure": "a calculated one, made by putting other elements into a structure from the Materials Project or the Crystallography Open Database and relaxing it with the learned potential PET-OMat"}, "values": {"unscreened_plasma_energy_of_free_electrons_eV": 3.9, "least_unscreened_plasma_energy_over_polarisations_eV": 3.43, "polarisation_of_plasmon_and_onset": "across c", "lowest_plasmon_eV": 16.78, "interband_onset_eV": null, "reflectance_percent": {"450 nm": 45, "550 nm": 48, "633 nm": 48, "650 nm": 48}, "permittivity_at_633_nm": {"ε1": 1.7, "ε2": 15}, "interband_ε2": {"0.5 eV": 48, "0.75 eV": 37, "1 eV": 26, "1.25 eV": 18, "1.5 eV": 15, "2 eV": 14, "3 eV": 7.8, "5 eV": 8.1}, "colour_CIELAB": {"L*": 75, "a*": -2, "b*": 4, "C*": 4}, "sunlight_absorbed_by_an_opaque_piece_percent": 46, "daylight_through_a_10_nm_film_percent": 30, "width_of_hyperbolic_range_eV": 0.0, "absorption_of_a_small_sphere_in_water_um2_per_um3": {"400 to 700 nm": 22, "700 to 1350 nm": 7.7}, "mean_interband_ε2_from_800_to_2500_nm": 27}, "ground_state": {"method": "r²SCAN", "program": "dft", "energy_above_hull_meV_per_atom": 8, "magnetic_order": "ferromagnetic", "kind_of_order_is_decided_in_this_method": false}, "notes_on_the_results": {"notes": ["The free electrons' plasma energy is 3.90 eV (4.1 across c and 3.4 along c). The plasmon is given for light polarised across c, where the crystal conducts best. That polarisation's ε₁ first rises through zero at 1.49 eV, but with an ε₂ of 16 that is too damped to count as a plasmon. The lowest zero that is sharp, or has little loss, is the plasmon at 16.78 eV.", "Up to 8 eV, the mean ε₂ of the transitions between bands has a local peak of 9.1 at 4.8 eV. For light polarised across c, the ε₂ of the transitions between bands is already over 1 at 0.3 eV, the lowest energy that is looked at, so no onset is given. A clear window, in which it stays under 1 just above the plasmon, is looked for only where the plasmon lies under 5 eV.", "At 633 nm, by axis, ε is 4.0 + 17i across c and −2.8 + 8.8i along c.", "The absorption of a small sphere of it in water has no strong, clear peak between 0.5 and 5 eV, but rises to 53 μm² per μm³ by 5 eV. The sphere's plasmon needs ε₁ near −3.5 and a small ε₂.", "From 5.86 eV to 7.83 eV, ε₁ is negative for one polarisation and positive for another, and that is the widest of several such stretches. But to count as hyperbolic it has to be larger in size than ε₂ in both, and no such range is 0.05 eV wide. Within that stretch it comes nearest at 7.12 eV, where ε is 1.3 + 5.1i across c and −1.7 + 5.8i along c.", "The remaining notes are on the crystal's structure and ground state.", "The magnetic order is undecided, since the lowest states are too close to rank with confidence."]}, "run_times": {"this_property": ["r²SCAN single point with independent-particle optics (10 atoms, 784 k-points, 196-point k-mesh for the optics, 137 bands, k·p interpolation between the k-points, spin-polarised): 64 s on 16 vCPUs (Intel Xeon)."]}}